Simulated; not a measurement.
{"formula": "VB2O4", "space_group": "C2/c", "property": "electronic permittivity and Born charges", "method": {"name": "HSE06 perturbation theory, with the ions held, on the structure from r²SCAN+U (U = 1 eV on V), in its magnetic order", "program": "dft", "known_error": "In our tests of HSE06 on 15 magnetic insulators, beside four in which it gave no value or didn't finish, the electronic permittivity was typically 6% from the measured one, and no crystal's mean error was much over 10%, except in two compounds of Eu, whose values were 20 and 51% too high."}, "notes": ["The indices and the reflectance, at normal incidence, hold well below the gap and above the vibrations, and the polarisability is by Clausius and Mossotti's relation. A single permittivity is a mean over directions, and the single index and the reflectance follow from the mean electronic permittivity. The principal indices are listed lowest first, and the birefringence is their spread.", "Tensors have x along a and y in the plane of a and b, and a Born tensor is that of the atom at its site's listed position, with a row for each direction of the field. An element's sites are numbered in the structure's order.", "The structure's stability wasn't tested in HSE06.", "The remaining notes are on the crystal's structure and ground state.", "In our tests on oxides, the gap in r²SCAN with a U missed measured ones by 0.5 eV on average, and was about as often too wide as too narrow.", "r²SCAN+U can choose the wrong magnetic order, or give one to a crystal that really has none."], "values": {"electronic_permittivity": 3.55, "refractive_index": 1.88, "principal_refractive_indices": [1.826, 1.872, 1.951], "birefringence": 0.125, "reflectance_below_the_gap": 0.094, "electronic_polarisability_Å3_per_formula_unit": 6.16, "electronic_permittivity_tensor": [[3.39, 0, -0.15], [0, 3.51, 0], [-0.15, 0, 3.75]], "born_charges_e": [{"site": "V", "mean": 2.09, "tensor": [[2.33, 0, 0.04], [0, 2.1, 0], [0.02, 0, 1.85]]}, {"site": "B", "mean": 2.49, "tensor": [[2.29, -0.21, -0.04], [-0.26, 2.6, -0.06], [-0.05, -0.06, 2.59]]}, {"site": "O1", "mean": -1.79, "tensor": [[-1.29, -0.42, 0.1], [-0.47, -1.84, 0.23], [0.1, 0.18, -2.23]]}, {"site": "O2", "mean": -1.76, "tensor": [[-2.17, -0.36, -0.08], [-0.37, -1.81, 0.15], [-0.05, 0.14, -1.29]]}]}, "structure": {"cell": {"a": 9.576, "b": 5.574, "c": 4.443, "beta": 108.67}, "sites": [["V", "4e", 0, 0.1413, 0.25], ["B", "8f", 0.1864, 0.3928, 0.8752], ["O", "8f", 0.1389, 0.4128, 0.5334], ["O", "8f", 0.1481, 0.1508, 0.9797]], "relaxed_in": "r²SCAN+U (U = 1 eV on V)", "starting_structure": "a calculated one from the Open Quantum Materials Database"}, "ground_state": {"method": "r²SCAN+U", "program": "dft", "energy_above_hull_meV_per_atom": 0, "magnetic_order": "antiferromagnetic"}, "run_times": {"this_property": ["HSE06 single point (28 atoms, 12 k-points, spin-polarised): 20 s on 16 vCPUs (AMD EPYC).", "HSE06 DFPT permittivity and Born charges with their ground state (28 atoms, 12 k-points, further k-points of its own for the field's response, spin-polarised): 4.7 min on 16 vCPUs (AMD EPYC).", "Together these used 81 vCPU-minutes."]}}